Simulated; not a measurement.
{"formula": "Cu3ZnFe4O12", "space_group": "Im-3", "property": "orbital make-up of the electronic states", "method": {"name": "r²SCAN+U (U = 3 eV on Cu and 2.5 eV on Fe), with Löwdin's projections of the states", "program": "our DFT code", "known_error": "In our tests on eleven compounds of Cr to Ni, VASP's U, which acts on other orbitals than our DFT code's, gave the d states 1 to 9 points more of the valence edge, in one made the lowest empty state another band's, and moved the d states' centre up by up to 0.4 eV and the anion's p down by up to 0.6 in the five where those were compared, while another choice of orbitals often changes a share by 10 to 60% of itself."}, "notes": ["Our DFT code projects the states on free atoms' orbitals, made orthogonal by Löwdin's method, and our own script averages over energy, so counts and shares are approximate.", "A shell's centre is the mean energy of the middle 80% of its filled states, over all its element's atoms, and its marks are the means around their 10% and 90% points. Its count includes its share of the bonds, so a formally empty shell has one too.", "What a shell has below the lowest energy that is counted, as in the 2s bands of N, O and F, is left out, so its count can be short.", "In our tests against measurement (in arXiv:1505.05245 and arXiv:2007.11150), r²SCAN put the d states of Zn and Cd 1.6 to 3.2 eV too high.", "Energies are from the Fermi level, and states are counted down to −12 eV, or −17 for Zn 3d. A shell may have gaps between its marks, so its centre is a mean and needn't be a level. Weight in a distant band can pull a mark far out, and the centre too.", "The U lowers the filled states of the shell that it acts on and raises the empty ones, so these figures depend on its size.", "Densities of states are of both spins, and are converged to about 5%, except beside narrow peaks and in dips. Those at the Fermi level are averaged over about 0.1 eV, so beside a steep edge they take in its tail.", "The rest of the states lies in shells that aren't named, such as most elements' outer s, or in no orbital, as between the atoms. Most metals' empty p shells aren't projected on, so their neighbours' counts and shares take in part of that weight.", "The remaining notes are on the crystal's structure and ground state.", "r²SCAN+U can choose the wrong magnetic order, or give one to a crystal that really has none."], "caution": "The crystal's structure or ground state is in some doubt; see the notes after the results.", "structure": {"cell": {"a": 7.308}, "sites": [["Cu", "6b", 0, 0.5, 0.5], ["Zn", "2a", 0, 0, 0], ["Fe", "8c", 0.25, 0.25, 0.25], ["O", "24g", 0, 0.1684, 0.3107]], "relaxed_in": "r²SCAN+U (U = 3 eV on Cu and 2.5 eV on Fe)", "starting_structure": "a calculated one from the Alexandria database"}, "values": {"filled_shells": {"Cu 3d": {"electrons_per_atom": 9.1, "centre_eV": -4.38, "lower_mark_eV": -6.1, "upper_mark_eV": -2.4}, "Zn 3d": {"electrons_per_atom": 10.0, "centre_eV": -6.27, "lower_mark_eV": -6.6, "upper_mark_eV": -5.7}, "Fe 3d": {"electrons_per_atom": 5.6, "centre_eV": -6.02, "lower_mark_eV": -7.6, "upper_mark_eV": -2.1}, "O 2p": {"electrons_per_atom": 5.1, "centre_eV": -3.38, "lower_mark_eV": -6.6, "upper_mark_eV": -0.9}}, "states_at_the_fermi_level_per_eV_per_atom": 0.083, "mean_states_per_eV_per_atom_in_ranges_from_the_fermi_level": {"−1.5 to 0 eV": 0.57, "−0.3 to 0 eV": 0.15, "0 to 0.3 eV": 0.12, "0 to 1.5 eV": 0.23}, "shares_at_the_fermi_level_percent": {"O 2p": 69, "Fe 3d": 22, "Cu 3d": 6, "the rest": 4}, "states_at_the_fermi_level_per_eV_per_atom_of_its_element": {"Cu 3d": 0.031, "Zn 3d": 0.0, "Fe 3d": 0.089, "O 2p": 0.095}}, "ground_state": {"method": "r²SCAN+U", "program": "our DFT code", "energy_above_hull_meV_per_atom": 156, "magnetic_order": "ferrimagnetic"}, "notes_on_the_results": {"notes": ["Within 1.5 eV of the Fermi level the density of states, per eV and atom and averaged over about 0.1 eV, is highest (1.23) at −1.05 eV. It stays above half of that from −1.73 to −0.88 eV, which reaches beyond those 1.5 eV. Unaveraged, it is under 0.002, as in a gap or a very light band, from about +1.32 to +1.62 eV.", "The remaining notes are on the crystal's structure and ground state.", "In its magnetic order, a distortion strains the crystal by up to 0.6% and shifts atoms by up to 0.05 Å, which is averaged out in the structure that is given.", "The electrons with a U may settle in several states, and this is the lowest that a search found in this cell.", "The crystal comes out as a metal with its U, which suits insulators: a U favours moments, and an order of charges or orbitals that would open a gap can be missed."]}, "run_times": {"this_property": ["Our DFT code, r²SCAN+U single point with density of states (20 atoms, 7×7×7 k-mesh, 13×13×13 k-mesh for the density of states, spin-polarised): 3.5 min on 16 vCPUs (Intel Xeon)."]}}